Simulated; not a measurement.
{"formula": "Ti2Bi", "space_group": "I4/mmm", "property": "surface energy and work function", "of": {"face": "(0 0 1)", "termination": "Bi, with Ti at 0.25 Å beneath it as cut"}, "method": {"name": "r²SCAN on a slab", "program": "dft", "known_error": "In our r²SCAN tests on four faces of Fe and Ni, work functions were 0.25 to 1.0 eV too low, and Fe's mean surface energy matched measurement; other magnets' are untested."}, "notes": ["Those differ slightly, which adds to the error of any difference between the runs, and can by itself fail a check.", "The slab was started in the crystal's magnetic order, and no other was tried at the face.", "The surface stress is rough: in our test on one face of a metal, it went from 0.8 to 1.9 N/m with the mesh and the thickness.", "The moments are sizes, for each element's outermost atoms, however deep those lie. Each is within a sphere whose radius is about 0.4 of its atom's shortest bond, so a change in that bond at the face changes the value by that alone.", "The cut breaks 10.7 Ti–Bi (3.03 Å) bonds per nm², for the two new faces together.", "The slab is bare and stoichiometric. A learned potential (PET-OMat) chose its cut and starting positions, from which r²SCAN relaxed it. A reconstruction may have been missed, and no other thickness was tried.", "The values leave out spin–orbit coupling.", "The remaining notes are on the crystal's structure and ground state.", "r²SCAN can give a metal moments that are too large, or that the real one lacks, and can choose the wrong order."], "structure": {"cell": {"a": 4.329, "c": 13.799}, "sites": [["Ti", "4c", 0, 0.5, 0], ["Ti", "4e", 0, 0, 0.1312], ["Bi", "4e", 0, 0, 0.3505]], "relaxed_in": "r²SCAN", "starting_structure": "a calculated one from the Materials Project", "slab": {"atoms": 24, "thickness_A": 13.8, "surface_cell": {"a": 6.13, "b": 6.12, "gamma": 90.0}}}, "values": {"surface_energy_J_per_m2": 0.44, "work_function_eV": 3.67, "tensile_surface_stress_averaged_over_directions_N_per_m": 0.6, "outer_atoms_move_out_from_slab_middle_A": {"Bi": 0.06}, "moment_within_spheres_of_topmost_atoms_μB": {"Ti": 1.44}, "their_moment_within_spheres_in_the_crystal_μB": {"Ti": 1.38}}, "ground_state": {"method": "r²SCAN", "program": "dft", "energy_above_hull_meV_per_atom": 0, "magnetic_order": "antiferromagnetic"}, "run_times": {"this_property": ["The learned potential PET-OMat, first guess at the structure, which DFT may not use (12 atoms): 9 s on 4 vCPUs (Intel Xeon).", "The learned potential PET-OMat, screening and relaxations of candidate slabs, 3 runs (at most 96 atoms): from 97 s (1 face) to 4.2 min (12 faces) on 16 vCPUs, summing to 8.0 min.", "r²SCAN relaxation in a fixed cell, 2 runs (spin-polarised, cell with vacuum): 66 s (24 atoms, 36 k-points, 5 steps) and 8.9 min (36 atoms, 25 k-points, 9 steps) on 16 vCPUs (AMD EPYC).", "r²SCAN single point, 4 runs (spin-polarised): from 56 s (24 atoms, 81 k-points, cell with vacuum) to 6.1 min (36 atoms, 56 k-points, cell with vacuum) on 16 vCPUs (AMD EPYC), summing to 10 min.", "r²SCAN relaxation in a fixed cell (36 atoms, 25 k-points, spin-polarised, cell with vacuum, 12 steps): 88 min on 16 vCPUs (AMD EPYC).", "r²SCAN relaxation in a fixed cell (36 atoms, 25 k-points, spin-polarised, cell with vacuum, 10 steps): 3.0 h on 32 vCPUs (AMD EPYC).", "r²SCAN single point (36 atoms, 56 k-points, spin-polarised, cell with vacuum): 34 min on 16 vCPUs (AMD EPYC).", "r²SCAN relaxation in a fixed cell, with its SCF unconverged, 3 runs (spin-polarised, cell with vacuum): from 57 min (36 atoms, 25 k-points, 3 steps) to 2.8 h (48 atoms, 20 k-points) on 16 vCPUs (AMD EPYC), summing to 5.1 h.", "r²SCAN single point, 2 runs (spin-polarised): 4.5 min (36 atoms, 56 k-points, cell with vacuum) and 9.4 min (24 atoms, 504 k-points) on 16 vCPUs (AMD EPYC).", "r²SCAN single point (96 atoms, 24 k-points, spin-polarised, cell with vacuum): 14 min on 32 vCPUs (Intel Xeon).", "r²SCAN relaxation in a fixed cell, out of memory (48 atoms, 20 k-points, spin-polarised, cell with vacuum): 4 s on 32 vCPUs (AMD EPYC).", "r²SCAN relaxation in a fixed cell (96 atoms, 12 k-points, spin-polarised, cell with vacuum, 9 steps): 20 min on 32 vCPUs (AMD EPYC).", "Together these used 238 vCPU-hours.", "These runs were for 6 cuts of its faces together."]}}